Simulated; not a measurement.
{"formula": "LiFeHP2O7", "space_group": "P-1", "property": "refractive index and optical absorption", "method": {"name": "r²SCAN+U by independent particles, moved to HSE06's gap, without excitons, local fields, phonons or spin–orbit coupling", "program": "dft", "known_error": "We have no test on magnets, and in our tests on 54 other crystals with direct gaps over 1.2 eV, it missed the refractive index measured below the gap by 3% on average."}, "notes": ["In a magnet one shift for all transitions is crude, and those within an ion's own shell, which colour many such crystals, are missing.", "The onsets share the error of HSE06's gap. In our tests on 44 magnetic insulators of 3d metals, HSE06 missed the measured gap, mostly an edge of absorption, by 0.7 eV on average, and was usually too wide.", "The remaining notes are on the crystal's structure and ground state.", "In our tests on oxides, the gap in r²SCAN with a U missed measured ones by 0.5 eV on average, and was about as often too wide as too narrow.", "r²SCAN+U can choose the wrong magnetic order, or give one to a crystal that really has none."], "values": {"refractive_index_at_long_wavelengths": 1.65, "electronic_permittivity": 2.72, "refractive_index_at_589_nm": 1.67, "refractive_index_at_589_nm_by_polarisation": {"at 44° from b": 1.64, "at 17° from a": 1.66, "at 52° from c": 1.69}, "birefringence_at_long_wavelengths": 0.056, "birefringence_at_589_nm": 0.057, "abbe_number": 66, "onset_of_direct_absorption_at_1_per_μm_eV": 5.12, "onset_above_band_gap_eV": 0.81, "onset_of_direct_absorption_at_10_per_μm_eV": 7.13, "direct_absorption_at_589_nm_per_μm": 0, "efficiency_of_an_ideal_solar_cell_0.5_μm_thick_by_direct_absorption_percent": 0.0}, "structure": {"cell": {"a": 6.363, "b": 6.484, "c": 6.576, "alpha": 88.04, "beta": 69.92, "gamma": 81.69}, "sites": [["Li", "2i", 0.2181, 0.3921, 0.3519], ["Fe", "2i", 0.103, 0.1499, 0.7804], ["H", "2i", 0.3488, 0.6585, 0.9946], ["P", "2i", 0.2206, 0.6581, 0.7329], ["P", "2i", 0.3563, 0.893, 0.3225], ["O", "2i", 0.0492, 0.8315, 0.8642], ["O", "2i", 0.1171, 0.4843, 0.6714], ["O", "2i", 0.2251, 0.7755, 0.219], ["O", "2i", 0.2271, 0.0982, 0.4301], ["O", "2i", 0.3851, 0.7408, 0.5173], ["O", "2i", 0.3925, 0.5788, 0.8523], ["O", "2i", 0.4039, 0.1006, 0.8215]], "relaxed_in": "r²SCAN+U (U = 2.5 eV on Fe)", "starting_structure": "a calculated one from the Materials Project"}, "ground_state": {"method": "r²SCAN+U", "program": "dft", "energy_above_hull_meV_per_atom": 16, "magnetic_order": "antiferromagnetic"}, "notes_on_the_results": {"notes": ["Every transition is moved up by 0.69 eV, which makes the least direct gap 4.31 eV, as in HSE06. That is also its band gap.", "The transition across r²SCAN+U's least direct gap is forbidden or nearly so: its Kane energy 2|p|²/m is under 0.01 eV. No transition at that point up to 3.0 eV higher has a mean Kane energy of 1 eV.", "Direct absorption that is under 1 per μm, but can still matter in a thick piece, begins at the least direct gap of 4.31 eV.", "Some polarisation reaches 1 per μm at 4.79 eV, and each has done so by 6.05 eV. But they don't all reach it at once until 6.35 eV."]}, "run_times": {"this_property": ["HSE06 single point with band energies (48 atoms, 12 k-points, bands at 8 k-points, spin-polarised): 3.2 min on 16 vCPUs (Intel Xeon).", "r²SCAN+U single point with independent-particle optics (48 atoms, 90 k-points, 284 bands, k·p interpolation between the k-points, spin-polarised): 6.8 min on 16 vCPUs (Intel Xeon).", "r²SCAN+U single point with independent-particle optics (48 atoms, 90 k-points, 1 k-point for the optics, 94 empty bands, spin-polarised): 55 s on 16 vCPUs (AMD EPYC).", "Together these used 2.9 vCPU-hours."]}}